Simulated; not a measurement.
{"formula": "Co3Ge4", "space_group": "Pnma", "property": "Bader charges", "method": {"name": "r²SCAN, with Bader's analysis of the density", "program": "our DFT code", "known_error": "In our tests on over 100 crystals, our DFT code's and VASP's mean charges of an element differed by 0.01 e in the median, and by about 0.3 e at most, in perchlorates, where our DFT code's match a calculation with all the electrons."}, "notes": ["Sites are numbered by element in the order of the structure's list, and are given only where an element's atoms differ by 0.05 e or more.", "A Bader charge is not an oxidation state: in a salt it's usually smaller, and in an alloy it also counts how the atoms share the space.", "Our own script averages the atoms' charges, and gives any maximum of the density on a bond between two like atoms of a non-metal or metalloid to those atoms.", "Electrons between the atoms, as in an electride, count as an atom's unless the density has a maximum there.", "The remaining notes are on the crystal's structure and ground state.", "r²SCAN puts the magnetic metals Cr, Fe and Co too low in energy beside many of their compounds, so one that has been made can seem unstable, most of all where that element is among its competing phases."], "values": {"mean_charges_e": {"Co": -0.14, "Ge": 0.11}, "charges_of_unlike_sites_e": {"Co1": -0.09, "Co2": -0.18, "Co3": -0.16, "Ge1": 0.19, "Ge2": 0.12, "Ge3": 0.03, "Ge4": 0.1}, "mean_basin_volumes_Å3": {"Co": 12.0, "Ge": 14.6}}, "structure": {"cell": {"a": 18.575, "b": 3.575, "c": 5.692}, "sites": [["Co", "4c", 0.0337, 0.25, 0.1798], ["Co", "4c", 0.1761, 0.25, 0.0015], ["Co", "4c", 0.3237, 0.25, 0.1239], ["Ge", "4c", 0.1449, 0.25, 0.3865], ["Ge", "4c", 0.2629, 0.25, 0.7105], ["Ge", "4c", 0.41, 0.25, 0.4368], ["Ge", "4c", 0.4504, 0.25, 0.9784]], "relaxed_in": "r²SCAN", "starting_structure": "a guess, made by putting other elements into a known structure and scaling its cell"}, "ground_state": {"method": "r²SCAN", "program": "our DFT code", "energy_above_hull_meV_per_atom": 88, "magnetic_order": "none"}, "notes_on_the_results": {"notes": ["The remaining notes are on the crystal's structure and ground state.", "Another structure of this formula, one from Alexandria in space group C2/m, lies 11 meV per atom below the crystal."]}, "run_times": {"this_property": ["Our DFT code, r²SCAN single point with Bader charges (28 atoms, 252 k-points): 96 s on 16 vCPUs (Intel Xeon)."]}}